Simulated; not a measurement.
{"formula": "Pb2LuAl3O8", "space_group": "Pn-3m", "property": "orbital make-up of the electronic states", "method": {"name": "r²SCAN, with Löwdin's projections of the states", "program": "our DFT code", "known_error": "In our tests on 61 crystals, our DFT code and VASP agreed within 0.05 eV on a centre and 1 point on a share nine times in ten, but another choice of orbitals often changes a share by 10 to 60% of itself, and typically moves a centre by 0.1 eV, or by 0.3 for an early metal's d and 0.7 for a metal's p."}, "notes": ["Our DFT code projects the states on free atoms' orbitals, made orthogonal by Löwdin's method, and our own script averages over energy, so counts and shares are approximate.", "A shell's centre is the mean energy of the middle 80% of its filled states, over all its element's atoms, and its marks are the means around their 10% and 90% points. Its count includes its share of the bonds, so a formally empty shell has one too.", "What a shell has below the lowest energy that is counted, as in the 2s bands of N, O and F, is left out, so its count can be short.", "Energies are from the valence-band top, and states are counted down to −12 eV, or −17 for Pb 6s. A shell may have gaps between its marks, so its centre is a mean and needn't be a level. Weight in a distant band can pull a mark far out, and the centre too.", "The shares of the highest filled and the lowest empty state are means over any states that are degenerate with them. Those within 0.3 eV can differ, since a flatter band nearby can outweigh that state.", "The rest of the states lies in shells that aren't named, such as most elements' outer s, or in no orbital, as between the atoms. Most metals' empty p shells aren't projected on, so their neighbours' counts and shares take in part of that weight.", "The d shell of Lu is wide enough to take in part of the neighbours' states, so its weight in the filled states can be too high.", "r²SCAN puts Lu's filled 4f levels too high, so their centre is too shallow.", "These states are calculated without spin–orbit coupling, which would split Lu 4f and Pb 6p.", "The remaining notes are on the crystal's structure and ground state.", "The gap in r²SCAN is typically 20 to 30% too narrow, by our tests.", "With spin–orbit coupling a gap in r²SCAN is usually too narrow, so it needn't be nearer the real one than the gap without."], "caution": "The crystal's structure or ground state is in some doubt; see the notes after the results.", "values": {"filled_shells": {"Pb 6s": {"electrons_per_atom": 1.8, "centre_eV": -5.44, "lower_mark_eV": -6.9, "upper_mark_eV": -0.4}, "Pb 6p": {"electrons_per_atom": 0.9, "centre_eV": -2.35, "lower_mark_eV": -3.8, "upper_mark_eV": -0.4}, "Lu 5d": {"electrons_per_atom": 1.1, "centre_eV": -2.51, "lower_mark_eV": -5.3, "upper_mark_eV": -0.8}, "Lu 4f": {"electrons_per_atom": 14.0, "centre_eV": -2.38, "lower_mark_eV": -2.6, "upper_mark_eV": -2.0}, "Al 3p": {"electrons_per_atom": 0.7, "centre_eV": -3.4, "lower_mark_eV": -5.4, "upper_mark_eV": -1.7}, "O 2p": {"electrons_per_atom": 5.1, "centre_eV": -2.24, "lower_mark_eV": -4.8, "upper_mark_eV": -0.7}}, "shares_within_0.3_eV_of_the_valence_band_top_percent": {"O 2p": 71, "Pb 6s": 18, "Pb 6p": 7, "Lu 4f": 1, "Lu 5d": 1, "the rest": 1}, "shares_within_0.3_eV_of_the_conduction_band_bottom_percent": {"Pb 6p": 67, "O 2p": 7, "Al 3p": 6, "Lu 5d": 2, "Pb 6s": 1, "the rest": 18}, "shares_of_the_highest_filled_state_percent": {"O 2p": 69, "Pb 6s": 21, "Pb 6p": 7, "Lu 4f": 1, "the rest": 1}, "shares_of_the_lowest_empty_state_percent": {"Pb 6p": 67, "Al 3p": 5, "O 2p": 5, "Lu 5d": 3, "the rest": 19}}, "structure": {"origin_choice": 2, "cell": {"a": 9.404}, "sites": [["Pb", "8e", 0.3845, 0.3845, 0.3845], ["Lu", "4b", 0, 0, 0], ["Al", "12f", 0.5, 0.25, 0.75], ["O", "8e", 0.1363, 0.1363, 0.1363], ["O", "24k", 0.0901, 0.0901, 0.7654]], "relaxed_in": "r²SCAN", "starting_structure": "a measured one from the Crystallography Open Database"}, "ground_state": {"method": "r²SCAN", "program": "our DFT code", "energy_above_hull_meV_per_atom": 54, "magnetic_order": "none"}, "notes_on_the_results": {"notes": ["The remaining notes are on the crystal's structure and ground state.", "The ground state's band edges weren't searched for again with spin–orbit coupling, so its gap with that may be too wide."]}, "run_times": {"this_property": ["Our DFT code, r²SCAN single point with density of states (56 atoms, 3×3×3 k-mesh, 6×6×6 k-mesh for the density of states): 1.8 min on 16 vCPUs (Intel Xeon)."]}}